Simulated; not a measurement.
{"formula": "Ba4AgGe3", "space_group": "Pmm2", "property": "Bader charges", "method": {"name": "r²SCAN, with Bader's analysis of the density", "program": "our DFT code", "known_error": "In our tests on over 100 crystals, our DFT code's and VASP's mean charges of an element differed by 0.01 e in the median, and by about 0.3 e at most, in perchlorates, where our DFT code's match a calculation with all the electrons."}, "notes": ["Sites are numbered by element in the order of the structure's list, and are given only where an element's atoms differ by 0.05 e or more.", "A Bader charge is not an oxidation state: in a salt it's usually smaller, and in an alloy it also counts how the atoms share the space.", "Our own script averages the atoms' charges, and gives any maximum of the density on a bond between two like atoms of a non-metal or metalloid to those atoms.", "Electrons between the atoms, as in an electride, count as an atom's unless the density has a maximum there."], "caution": "The crystal's structure or ground state is in some doubt; see the notes after the results.", "structure": {"cell": {"a": 4.553, "b": 4.99, "c": 12.104}, "sites": [["Ba", "1a", 0, 0, 0], ["Ba", "1b", 0, 0.5, 0.487], ["Ba", "1c", 0.5, 0, 0.2685], ["Ba", "1d", 0.5, 0.5, 0.7663], ["Ag", "1a", 0, 0, 0.6807], ["Ge", "1b", 0, 0.5, 0.1947], ["Ge", "1c", 0.5, 0, 0.5678], ["Ge", "1d", 0.5, 0.5, 0.0687]], "relaxed_in": "r²SCAN", "starting_structure": "a calculated one from the Alexandria database"}, "values": {"mean_charges_e": {"Ba": 1.15, "Ag": -0.95, "Ge": -1.22}, "charges_of_unlike_sites_e": {"Ba1": 1.15, "Ba2": 1.18, "Ba3": 1.16, "Ba4": 1.11, "Ge1": -1.18, "Ge2": -1.31, "Ge3": -1.16}, "mean_basin_volumes_Å3": {"Ba": 32.4, "Ag": 35.5, "Ge": 36.7}}, "ground_state": {"method": "r²SCAN", "program": "our DFT code", "energy_above_hull_meV_per_atom": 66, "magnetic_order": "ferromagnetic", "kind_of_order_is_decided_in_this_method": false}, "notes_on_the_results": {"notes": ["The remaining notes are on the crystal's structure and ground state.", "The magnetic order is undecided, since no order with opposed spins was tried. DFT often gives a metal weak moments that the real one lacks, so this one's may not be real."]}, "run_times": {"this_property": ["Our DFT code, r²SCAN single point with Bader charges (8 atoms, 336 k-points, spin-polarised): 67 s on 16 vCPUs (AMD EPYC)."]}}